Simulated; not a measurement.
{"formula": "NaLiTcO4", "space_group": "Cmcm", "property": "relaxed structure and formation energy", "method": {"name": "r²SCAN", "program": "dft", "known_error": "On oxides and halides in our tests, it missed measured formation enthalpies by 0.07 eV per atom and volumes by 1% on average. Its competing phases and elements may have used any of our builds. Put on one zero, their energies agreed within 0.13 meV per atom in nine of ten, but about one magnetic run in fifty ended in another state."}, "notes": ["A learned potential took the relaxation's first steps, and DFT finished it. No distortion of lower symmetry was looked for, except any that an order of spins or orbitals brings, so the crystal may be unstable against one.", "The hull is built from a list of measured and predicted phases of these elements, in the same method. Most of those were relaxed by a learned potential and then loosely by DFT, which in a few left the potential's cell as it was.", "In our tests the cohesive energies of 22 transition metals missed by 0.4 eV per atom on average, and a compound carries its elements' errors in proportion.", "The density takes Tc's mass number as 98.", "A label such as O1 counts that element's sites, in the structure's order.", "The formation energy is relative to bcc Na, bcc Li, hcp Tc and O₂ molecules.", "Our list of phases has no other structure of this formula, so none was compared.", "Technetium has no stable isotope, so this crystal is radioactive.", "r²SCAN can choose the wrong magnetic order, or give one to a crystal that really has none."], "caution": "Some of these results are doubtful; see the notes after them.", "structure": {"cell": {"a": 6.134, "b": 9.239, "c": 6.519}, "sites": [["Na", "4a", 0, 0, 0], ["Li", "4c", 0, 0.3534, 0.25], ["Tc", "4c", 0, 0.6453, 0.25], ["O", "8f", 0, 0.2598, 0.5182], ["O", "8g", 0.2184, 0.5164, 0.25]], "relaxed_in": "r²SCAN", "before_relaxation": {"source": "a calculated one from the Alexandria database", "space_group": "Cmcm", "cell": {"a": 6.298, "b": 9.414, "c": 6.634}, "sites": [["Na", "4a", 0, 0, 0], ["Li", "4c", 0, 0.3502, 0.25], ["Tc", "4c", 0, 0.641, 0.25], ["O", "8f", 0, 0.2605, 0.5212], ["O", "8g", 0.2189, 0.5162, 0.25]]}}, "values": {"formation_energy_eV_per_atom": -1.821, "energy_above_hull_meV_per_atom": 52, "cohesive_energy_eV_per_atom": 4.72, "band_gap_eV": 0.57, "gap_is_direct": false, "least_direct_gap_eV": 0.58, "density_g_per_cm3": 3.45, "volume_Å3_per_atom": 13.19, "magnetic_order": "antiferromagnetic", "kind_of_order_is_decided_in_this_method": true, "net_moment_μB_per_formula_unit": 0.0, "dimensions_of_bonding": 3, "is_polar": false, "nearest_neighbours_Å": {"Tc–O": 1.75, "Li–O": 1.95, "Na–O": 2.38}, "neighbours": {"Na": "6 O (4 at 2.38 and 2 at 2.40 Å) [NaO₆ octahedron, angles 87 to 93°]", "Li": "4 O (2 at 1.95 and 2 at 2.02 Å) [LiO₄, with angles of 83, 109 and 127°]", "Tc": "4 O (2 at 1.75 and 2 at 1.79 Å) [TcO₄ tetrahedron, angles 97 to 120°]", "O1": "1 Tc at 1.75 Å, 1 Li at 1.95 Å and 1 Na at 2.40 Å", "O2": "1 Tc at 1.79 Å, 1 Li at 2.02 Å and 2 Na at 2.38 Å"}, "shortest_distances_of_other_pairs_Å": {"Li–Tc": 2.7, "Na–Na": 3.26, "Na–Li": 3.65, "Na–Tc": 3.66}, "lowest_mixture_of_other_formulas": [{"formula": "Na3Tc2O8", "space_group": "C2/m", "share_of_atoms": 0.619, "formation_energy_eV_per_atom": -1.784, "structure_is_from": "Alexandria"}, {"formula": "Li3TcO4", "space_group": "Pmmn", "share_of_atoms": 0.381, "formation_energy_eV_per_atom": -2.018, "structure_is_from": "OQMD"}], "energy_above_that_mixture_meV_per_atom": 52}, "notes_on_the_results": {"notes": ["Through its 6 O, Na shares edges with 2 Na, and corners with 6 Li and 6 Tc. Through its 4 O, Li shares an edge with 1 Tc, and corners with 6 Na and 2 Tc. Through its 4 O, Tc shares an edge with 1 Li, and corners with 6 Na and 2 Li.", "The band gap is indirect, from the zone-boundary point k = (0.5, 0.5, 0.5) to the zone-boundary point k = (0, 1, 0). The least direct gap lies at a point near k = (0.61, 0, 0.5). Here k is in the reciprocal axes of the conventional cell.", "Without a U, the gap in r²SCAN of a compound with moments on an open d shell can be several times too narrow."]}, "run_times": {"relaxation_and_ground_state": ["The learned potential PET-MAD, first guess at the structure, which DFT may not use (14 atoms): 14 s on 4 vCPUs (AMD EPYC).", "r²SCAN single point, 10 runs: from 6 s (14 atoms, 60 k-points, light settings) to 41 s (14 atoms, 192 k-points, spin-polarised) on 4 vCPUs (Intel Xeon), summing to 3.5 min.", "r²SCAN single point, 6 runs (spin-polarised): from 10 s (28 atoms, 30 k-points, light settings) to 24 s (28 atoms, 32 k-points, light settings) on 16 vCPUs (Intel Xeon), summing to 87 s.", "r²SCAN relaxation (14 atoms, 192 k-points, spin-polarised, 7 steps): 28 s on 16 vCPUs (Intel Xeon).", "r²SCAN single point with band energies, 2 runs (14 atoms, 192 k-points, spin-polarised): 12 s (bands at 34 k-points) and 25 s (bands at 108 k-points) on 16 vCPUs (Intel Xeon).", "Together these used 56 vCPU-minutes."]}}